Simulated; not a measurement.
{"material": "amorphous SiO₂/largely crystalline HfO₂ with an oxide layer of 50% B and 50% Pa, at 3.6×10¹⁴ cations/cm²", "family": "thinner and thicker dipole layers between amorphous silica and largely crystalline hafnia", "design": {"dopant": "Pa", "codopant": "B", "share": 50, "cations": 4}, "added_cations_1e14_per_cm2": {"B": 1.81, "Pa": 1.81}, "method": "Learned potentials made this structure. NEP89 quenched the two films, and PET-MAD relaxed them, and then, with every mass set to 25 u, melted the middle of the stack at 5000 K, held it at 3200 K for 4.5 ps, cooled it to 1400 K in 9 ps and then to 100 K, and relaxed it. r²SCAN at 500 eV (PAW, Γ point, dipole correction) then relaxed it for up to 12 steps, towards 0.12 eV/Å. Atoms tagged 0 stayed where the potentials put them, and those tagged 2 moved as one body. The undoped stacks' and crystalline oxides' values were calculated beforehand in the DFT code, with the same PAW files. A threshold shift is the vacuum step of a blank, which is the same stack with a layer of HfO₂, less this stack's. The blank's layer has as many cations as this one. What HSE06 adds to the blank is taken from a blank with eight. No cell was tested for whether bonds still join the silica to the hafnia.", "check_against_measurements": "At this dose the method failed its check. With La, Al and Y, mean shifts from the blank were 0.165 V off, where predicting no shift gives 0.166, though the three came out in the measured order. From the stack with no layer, which wasn't the check's zero, they were 0.05 V off. The measured values were interpolated or scaled from other doses, and the other elements and quantities are unchecked at this one. No measured shift was compared for B. No measured shift was compared for Pa.", "limits": "There is no silicon channel, gate metal or fixed charge, and the layer was put at the interface by hand. The potentials have no explicit long-range electrostatics. PET-MAD's energies favour large dipoles more than r²SCAN's do, so it probably exaggerates differences between layers. The slab's free faces can set its gap. The melt's height is fixed by an assumed volume for each oxide, which the added thickness mostly repeats.", "note": "This is one small glass. Its step scatters from glass to glass by 0.6 to 1.2 V, depending on the layer, so only the mean of many is a prediction. A state's shares are as the DFT code divides it among the atoms, and another division would give other shares.", "zero_of_the_shifts": "The blank only adds HfO₂ to HfO₂, which should shift nothing, yet its vacuum step lies 0.21 ± 0.05 V from that of the stack with no layer, for an unknown cause. So the zero of these shifts is unsure by about that much, and those from the blank were mostly more negative than the measured ones.", "threshold_shift_of_all_cells_V": {"mean": -0.231, "standard_error": 0.065, "cells": 126, "mean_from_the_stack_with_no_layer": -0.014}, "r2SCAN": {"vacuum_step_hafnia_less_silica_eV": -1.32, "slab_gap_eV": 2.457, "highest_filled_state_shares": {"Si": 0.0, "O": 0.95, "Hf": 0.05, "Pa": 0.0, "B": 0.0}, "lowest_empty_state_shares": {"Si": 0.0, "O": 0.11, "Hf": 0.02, "Pa": 0.86, "B": 0.0}, "threshold_shift_V": -1.087, "largest_force_left_eV_per_angstrom": 0.115, "dopants": {"B": {"effective_coordination_number": 2.97, "oxygen_bond_angstrom": 1.37, "share_of_its_oxygens_on_Si": 0.17, "share_of_its_oxygens_on_Hf": 0.67}, "Pa": {"effective_coordination_number": 5.48, "oxygen_bond_angstrom": 2.209, "share_of_its_oxygens_on_Si": 0.42, "share_of_its_oxygens_on_Hf": 0.75}}, "Si_O_Si_bridges": 42, "oxygens_on_one_Si": 12, "O_O_bonds": 0}, "structure_from_the_learned_potentials": {"cell_angstrom": [10.5, 10.5, 28.0], "elements": "Si O O O O O Si O O O O O Si Si O Si O O O Si O O O Si O Si Si Si O O Si Si O Si Si Si O O O Si Si O Si O O Si O O O O O Si O Si O O O O Si O Si O Si O O O O O O O O O O O O O O O Hf Hf O O O O O Hf Hf Hf Hf O O O O O O O Hf O Hf Hf O Hf O Hf Hf O O O O O Hf O O O O O O Hf O O O Hf O O Hf Hf O Hf O O Hf O Hf Hf O Hf O O O O O O Hf Hf O Pa O B O O B O O Pa O O", "tags": "110111110011111110000100100001110110001000001000001010101010001011100111111222121221212111212211212222212221112112122112121111122212212211122211111111111111", "positions_angstrom": [[10.004, 1.4, 11.697], [3.106, 6.076, 13.759], [5.498, 1.942, 7.839], [5.212, 7.866, 11.911], [8.449, 1.642, 12.115], [3.608, 8.064, 9.756], [2.55, 6.886, 9.491], [1.92, 3.04, 14.558], [8.62, 5.064, 6.739], [3.021, 6.167, 8.045], [3.258, 1.516, 12.535], [7.395, 3.685, 10.84], [4.863, 8.66, 10.554], [7.09, 2.572, 11.989], [2.494, 3.947, 12.206], [9.322, 5.596, 13.362], [7.142, 6.228, 11.628], [2.45, 4.68, 5.836], [6.457, 4.384, 8.068], [3.416, 8.642, 6.3], [3.221, 0.674, 7.479], [8.268, 5.719, 9.319], [1.993, 8.897, 7.096], [6.089, 3.212, 7.016], [4.277, 0.17, 17.058], [8.752, 9.887, 7.361], [2.376, 6.126, 6.53], [6.188, 8.374, 7.851], [5.011, 3.895, 6.013], [3.726, 1.753, 9.947], [3.145, 5.413, 12.248], [4.315, 1.168, 11.341], [9.232, 0.253, 6.061], [8.043, 5.164, 10.82], [2.117, 5.788, 17.971], [0.744, 7.982, 7.622], [3.233, 3.182, 7.831], [9.786, 8.64, 7.533], [1.085, 7.525, 9.152], [7.53, 5.58, 7.855], [8.826, 3.444, 6.64], [0.48, 1.343, 7.679], [0.002, 1.269, 6.119], [3.533, 9.895, 5.269], [2.486, 6.091, 10.905], [3.462, 3.5, 6.232], [7.404, 2.807, 6.169], [4.726, 8.61, 7.233], [8.807, 0.345, 8.68], [3.287, 2.171, 5.325], [4.758, 5.281, 12.003], [3.953, 1.818, 8.38], [0.6, 2.147, 12.628], [2.821, 0.724, 5.872], [8.509, 4.752, 14.496], [9.991, 2.781, 5.712], [5.816, 1.702, 11.531], [9.069, 2.975, 8.182], [5.787, 6.458, 12.438], [6.768, 6.92, 7.433], [9.789, 1.638, 8.739], [0.836, 6.633, 6.692], [2.121, 2.602, 12.983], [7.237, 9.408, 7.187], [4.448, 10.097, 11.112], [10.289, 1.948, 10.212], [8.953, 7.123, 13.753], [3.229, 7.18, 5.619], [1.272, 0.677, 5.358], [5.992, 6.478, 14.068], [9.354, 5.131, 11.81], [6.088, 8.621, 9.464], [9.057, 5.34, 19.121], [2.804, 6.374, 16.581], [9.158, 1.817, 19.127], [10.15, 5.365, 22.681], [2.093, 5.37, 22.721], [7.661, 3.622, 20.913], [5.456, 0.381, 18.687], [0.945, 0.115, 22.301], [9.246, 0.087, 16.885], [10.187, 3.614, 20.724], [2.094, 8.864, 22.721], [3.545, 3.512, 17.024], [4.894, 5.376, 22.662], [10.213, 0.164, 18.532], [3.525, 8.869, 21.186], [9.89, 3.587, 18.572], [4.467, 5.827, 15.417], [9.393, 8.898, 19.057], [4.896, 1.876, 22.664], [0.696, 2.29, 17.375], [10.187, 7.116, 20.725], [4.936, 7.121, 20.704], [6.232, 2.169, 18.384], [8.854, 3.69, 16.842], [8.778, 5.372, 21.209], [7.46, 8.931, 15.246], [8.777, 1.872, 21.208], [0.945, 7.117, 22.303], [7.663, 7.124, 20.913], [6.186, 0.124, 22.296], [4.895, 8.874, 22.66], [2.685, 1.764, 17.233], [0.946, 3.616, 22.303], [2.407, 0.116, 20.903], [4.935, 3.62, 20.708], [1.696, 10.41, 18.132], [9.687, 6.781, 16.233], [1.336, 7.206, 18.379], [6.187, 3.623, 22.296], [5.466, 7.12, 16.533], [6.525, 9.273, 18.747], [7.335, 5.374, 22.725], [3.695, 1.83, 19.061], [2.409, 3.62, 20.906], [10.15, 8.872, 22.68], [8.435, 0.158, 15.192], [7.706, 7.185, 17.648], [2.096, 1.866, 22.72], [6.724, 3.204, 13.403], [6.187, 7.124, 22.293], [3.224, 5.276, 19.022], [3.428, 8.982, 15.652], [5.826, 7.379, 18.569], [7.564, 7.101, 15.597], [0.845, 4.823, 17.641], [3.526, 1.869, 21.189], [7.337, 1.876, 22.731], [7.659, 0.126, 20.914], [4.975, 3.722, 18.506], [7.334, 8.875, 22.726], [3.525, 5.371, 21.188], [9.637, 7.07, 18.29], [2.406, 7.119, 20.901], [8.777, 8.875, 21.207], [2.86, 0.833, 15.408], [0.361, 5.392, 13.943], [5.754, 4.393, 15.96], [4.934, 0.122, 20.707], [10.154, 1.866, 22.677], [10.185, 0.112, 20.721], [2.547, 8.693, 17.491], [7.238, 3.217, 15.306], [10.348, 10.32, 11.696], [0.074, 3.577, 15.446], [6.875, 1.329, 15.529], [3.61, 10.31, 15.841], [5.944, 5.383, 18.77], [9.317, 2.139, 14.784], [0.066, 9.554, 12.8], [0.851, 8.777, 16.241], [3.933, 8.592, 18.918], [0.625, 7.622, 14.683], [9.918, 9.768, 13.985], [0.966, 8.51, 12.783]]}, "structure_after_r2SCAN": {"cell_angstrom": [10.5, 10.5, 28.0], "elements": "Si O O O O O Si O O O O O Si Si O Si O O O Si O O O Si O Si Si Si O O Si Si O Si Si Si O O O Si Si O Si O O Si O O O O O Si O Si O O O O Si O Si O Si O O O O O O O O O O O O O O O Hf Hf O O O O O Hf Hf Hf Hf O O O O O O O Hf O Hf Hf O Hf O Hf Hf O O O O O Hf O O O O O O Hf O O O Hf O O Hf Hf O Hf O O Hf O Hf Hf O Hf O O O O O O Hf Hf O Pa O B O O B O O Pa O O", "tags": "110111110011111110000100100001110110001000001000001010101010001011100111111222121221212111212211212222212221112112122112121111122212212211122211111111111111", "positions_angstrom": [[10.14, 1.288, 11.66], [3.352, 5.747, 13.577], [5.498, 1.942, 7.839], [5.353, 7.656, 11.854], [8.565, 1.448, 12.075], [3.634, 8.007, 9.802], [2.553, 6.865, 9.48], [2.12, 3.02, 14.434], [8.62, 5.064, 6.739], [3.021, 6.167, 8.045], [3.461, 1.42, 12.519], [7.652, 3.498, 10.694], [4.928, 8.541, 10.575], [7.235, 2.43, 11.849], [2.601, 3.742, 11.962], [9.564, 5.519, 13.087], [7.306, 5.973, 11.613], [2.45, 4.68, 5.836], [6.457, 4.384, 8.068], [3.416, 8.642, 6.3], [3.221, 0.674, 7.479], [8.338, 5.709, 9.259], [1.993, 8.897, 7.096], [6.089, 3.212, 7.016], [4.261, 0.025, 16.566], [8.752, 9.887, 7.361], [2.376, 6.126, 6.53], [6.188, 8.374, 7.851], [5.011, 3.895, 6.013], [3.78, 1.613, 9.94], [3.274, 5.196, 12.038], [4.46, 1.041, 11.292], [9.232, 0.253, 6.061], [8.213, 5.014, 10.698], [2.312, 5.648, 17.64], [0.744, 7.982, 7.622], [3.233, 3.182, 7.831], [9.786, 8.64, 7.533], [1.1, 7.535, 9.156], [7.53, 5.58, 7.855], [8.826, 3.444, 6.64], [0.48, 1.343, 7.679], [0.002, 1.269, 6.119], [3.533, 9.895, 5.269], [2.504, 5.973, 10.83], [3.462, 3.5, 6.232], [7.404, 2.807, 6.169], [4.726, 8.61, 7.233], [8.807, 0.345, 8.68], [3.287, 2.171, 5.325], [4.868, 5.094, 11.665], [3.953, 1.818, 8.38], [0.73, 2.035, 12.618], [2.821, 0.724, 5.872], [8.726, 4.58, 14.132], [9.991, 2.781, 5.712], [5.979, 1.56, 11.353], [9.069, 2.975, 8.182], [5.882, 6.198, 12.293], [6.768, 6.92, 7.433], [9.789, 1.638, 8.739], [0.836, 6.633, 6.692], [2.29, 2.476, 12.888], [7.237, 9.408, 7.187], [4.552, 9.955, 11.213], [10.36, 1.907, 10.2], [9.179, 7.031, 13.504], [3.229, 7.18, 5.619], [1.272, 0.677, 5.358], [6.085, 6.115, 13.916], [9.609, 5.043, 11.544], [6.12, 8.582, 9.462], [9.336, 5.344, 18.742], [2.826, 6.282, 16.214], [9.328, 1.792, 18.763], [10.37, 5.337, 22.304], [2.313, 5.343, 22.344], [7.881, 3.595, 20.536], [5.481, 0.216, 18.244], [1.165, 0.088, 21.924], [9.197, 0.019, 16.585], [10.407, 3.587, 20.347], [2.314, 8.837, 22.344], [3.803, 3.592, 16.494], [5.114, 5.349, 22.286], [10.319, 0.134, 18.142], [3.745, 8.842, 20.809], [10.08, 3.565, 18.255], [4.525, 5.445, 15.286], [9.502, 8.884, 18.725], [5.116, 1.848, 22.287], [0.815, 2.182, 16.979], [10.407, 7.089, 20.348], [5.156, 7.094, 20.327], [6.363, 1.98, 17.977], [9.015, 3.647, 16.534], [8.998, 5.345, 20.832], [7.592, 8.67, 14.909], [8.997, 1.845, 20.831], [1.165, 7.09, 21.926], [7.883, 7.097, 20.536], [6.406, 0.097, 21.919], [5.115, 8.846, 22.283], [2.82, 1.819, 16.775], [1.166, 3.589, 21.926], [2.627, 0.089, 20.526], [5.155, 3.592, 20.331], [1.811, 10.388, 17.788], [9.832, 6.424, 15.89], [1.537, 6.984, 18.197], [6.407, 3.596, 21.919], [5.478, 6.889, 16.312], [6.633, 9.193, 18.301], [7.555, 5.347, 22.348], [3.815, 1.856, 18.587], [2.629, 3.592, 20.529], [10.37, 8.845, 22.303], [8.455, -0.038, 14.878], [7.879, 7.095, 17.286], [2.316, 1.838, 22.344], [6.803, 3.135, 13.207], [6.407, 7.097, 21.916], [3.534, 5.215, 18.604], [3.052, 8.848, 15.361], [6.025, 7.239, 18.242], [7.671, 6.827, 15.288], [1.126, 4.59, 17.322], [3.746, 1.842, 20.812], [7.557, 1.848, 22.354], [7.879, 0.098, 20.537], [5.287, 3.659, 18.085], [7.554, 8.848, 22.35], [3.745, 5.344, 20.811], [9.852, 7.112, 17.898], [2.626, 7.092, 20.524], [8.997, 8.848, 20.83], [2.714, 0.714, 15.038], [0.587, 5.34, 13.703], [6.114, 4.246, 15.943], [5.154, 0.095, 20.33], [10.374, 1.839, 22.3], [10.405, 0.085, 20.345], [2.558, 8.607, 17.33], [7.433, 3.012, 15.081], [10.562, 10.222, 11.639], [0.154, 3.5, 15.13], [6.91, 1.142, 15.147], [3.41, 10.167, 15.488], [6.27, 5.276, 18.54], [9.382, 1.992, 14.597], [0.311, 9.424, 12.711], [0.587, 8.467, 16.434], [4.057, 8.664, 18.619], [0.731, 7.538, 14.606], [10.172, 9.596, 13.92], [1.198, 8.373, 12.709]]}, "run_times": ["melt and quench of 2 cells with the learned potential PET-MAD, 64 runs (156 atoms): 2,902 to 4,770 s each on 4 vCPUs (AMD EPYC).", "r²SCAN relaxation, 127 runs (156 atoms): 248 to 3,036 s each on 16 vCPUs (AMD EPYC, Intel Xeon).", "HSE06 single point, 4 runs (156 atoms): 382 to 562 s each on 16 vCPUs (AMD EPYC)."]}